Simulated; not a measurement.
{"formula": "BaInGeF", "space_group": "P4/nmm", "property": "Seebeck coefficient against doping and temperature", "of": {"carriers": "electrons"}, "method": {"name": "Boltzmann equation at a constant relaxation time, on r²SCAN's bands with spin–orbit coupling and without rVV10", "program": "The DFT code and BoltzTraP2 26.3.1", "known_error": "In our tests on six undoped semimetals at 300 K, it had the wrong sign in four, and missed the measured coefficients by 9 to 177 μV/K. In later tests with the DFT code on ScAs and WSi₂, whose bands overlap by over 1 eV, it had the right signs, and missed their small coefficients by up to 7 μV/K. Our only test on a doped crystal whose bands overlap by over 0.1 eV in r²SCAN was Cu₃SbSe₄, which is really a semiconductor, and there it missed measured coefficients by up to 340 μV/K."}, "notes": ["BoltzTraP2 interpolated the bands from 587 k-points that symmetry leaves distinct, and misses further points near the edges by about 6 meV.", "Each mass is that of one parabolic band with as many electrons and the same conductivity or Seebeck coefficient. Those are of the electrons alone, and count the undoped crystal's own among them. The Seebeck mass is null where no such band was found.", "While one sign of carrier conducts, the coefficient depends on how the relaxation time changes with energy, and not on its length. The second set of values has scattering in proportion to the density of states, which in doped crystals missed measurements by more, nearly always falling short, and sometimes had the wrong sign. Among undoped semimetals it had the measured sign in CoSi, NbP, NbAs, TaAs and ScAs, but on r²SCAN's bands not in Fe₂VAl.", "Doping only moves the Fermi level in the static crystal's bands, which is crude at 10²¹ per cm³. Phonon drag and polarons are left out, and whether the crystal can be so doped or so heated isn't calculated."], "caution": "Some of these results are doubtful; see the notes after them.", "structure": {"origin_choice": 2, "cell": {"a": 4.452, "c": 9.552}, "sites": [["Ba", "2c", 0.25, 0.25, 0.3503], ["In", "2a", 0.75, 0.25, 0], ["Ge", "2c", 0.25, 0.25, 0.8178], ["F", "2b", 0.75, 0.25, 0.5]], "relaxed_in": "r²SCAN+rVV10", "starting_structure": "a calculated one, made by putting other elements into a structure from the Materials Project or the Crystallography Open Database and relaxing it with the learned potential PET-OMat"}, "values": {"net_doping_per_cm3": [1e+18, 1e+19, 1e+20, 1e+21], "seebeck_coefficient_microvolt_per_K": {"300 K": [-5, -5, -9, 5], "600 K": [7, 7, 4, 1], "900 K": [14, 14, 12, -3]}, "seebeck_coefficient_with_scattering_by_density_of_states_microvolt_per_K": {"300 K": [-7, -8, -13, -31], "600 K": [-8, -9, -15, -53], "900 K": [-20, -21, -26, -59]}, "seebeck_coefficient_by_axis_microvolt_per_K": {"a": {"300 K": [-5, -5, -9, 5], "600 K": [7, 7, 4, 1], "900 K": [14, 14, 11, -3]}, "c": {"300 K": [32, 32, 36, 87], "600 K": [55, 56, 62, 129], "900 K": [77, 77, 83, 150]}}, "conductivity_over_relaxation_time_1e18_per_ohm_m_s": {"300 K": [97, 97, 99, 100], "600 K": [110, 110, 100, 110], "900 K": [110, 110, 110, 110]}, "conductivity_over_relaxation_time_by_axis_1e18_per_ohm_m_s": {"a": {"300 K": [150, 150, 150, 160], "600 K": [160, 160, 160, 160], "900 K": [170, 170, 160, 160]}, "c": {"300 K": [0.81, 0.8, 0.74, 0.16], "600 K": [0.76, 0.76, 0.71, 0.2], "900 K": [0.73, 0.73, 0.68, 0.23]}}, "undoped_seebeck_coefficient_microvolt_per_K": {"300 K": -5, "600 K": 7, "900 K": 14}, "undoped_seebeck_coefficient_with_scattering_by_density_of_states_microvolt_per_K": {"300 K": -7, "600 K": -8, "900 K": -20}, "undoped_seebeck_coefficient_by_axis_microvolt_per_K": {"a": {"300 K": -5, "600 K": 7, "900 K": 14}, "c": {"300 K": 32, "600 K": 55, "900 K": 77}}, "undoped_conductivity_over_relaxation_time_1e18_per_ohm_m_s": {"300 K": 97, "600 K": 110, "900 K": 110}, "undoped_conductivity_over_relaxation_time_by_axis_1e18_per_ohm_m_s": {"a": {"300 K": 150, "600 K": 160, "900 K": 170}, "c": {"300 K": 0.81, "600 K": 0.76, "900 K": 0.73}}, "undoped_carriers_of_each_sign_per_cm3": {"300 K": 2e+20, "600 K": 2.7e+20, "900 K": 3.5e+20}, "fermi_level_above_the_conduction_band_bottom_eV": {"300 K": [0.19, 0.19, 0.2, 0.37], "600 K": [0.19, 0.19, 0.21, 0.38], "900 K": [0.19, 0.2, 0.21, 0.4]}, "conductivity_mass_in_electron_masses": {"300 K": [0.086, 0.086, 0.093, 0.27], "600 K": [0.12, 0.12, 0.13, 0.28], "900 K": [0.16, 0.16, 0.16, 0.29]}, "seebeck_mass_in_electron_masses": {"300 K": [0.75, 0.75, 0.72, null], "600 K": [0.6, 0.6, 0.58, 0.12], "900 K": [0.53, 0.53, 0.51, 0.26]}, "highest_power_factor_over_relaxation_time_1e10_W_per_m_K2_s": {"300 K": 1.1, "600 K": 0.0017, "900 K": 0.11}, "doping_at_that_power_factor_per_cm3": {"300 K": 2e+20, "600 K": 4e+20, "900 K": 1e+21}, "seebeck_coefficient_at_that_power_factor_microvolt_per_K": {"300 K": -10, "600 K": 0, "900 K": -3}, "overlap_of_these_bands_eV": 0.33}, "ground_state": {"method": "r²SCAN+rVV10", "program": "dft", "energy_above_hull_meV_per_atom": 0, "magnetic_order": "none"}, "notes_on_the_results": {"notes": ["The undoped crystal's own electrons and holes change the coefficient by 10 μV/K or more up to 10²⁰ per cm³ at 300 K, up to 10²⁰ at 600 K and up to 10²¹ at 900 K, and the second set's often at heavier doping and lower temperature too. Those values, of which some even have their sign reversed, hang on the overlap, and on giving electrons and holes the same relaxation time. r²SCAN can close a real gap. HSE06 gives these bands no gap.", "The bands have an overlap of 0.33 eV, against an overlap of 0.43 eV without spin–orbit coupling. A narrow gap or an overlap can change much with the method, and these results with it.", "Within 0.3 eV of their bottom, the conduction bands have minima at a point near k = (0.1, 0.08, 0.02) (4 valleys). Here k is in the reciprocal axes of the conventional cell. Valleys with a barrier of under 15 meV between them count as one.", "If the real crystal has a gap, even HSE06 may leave it too narrow or closed, since the structure was relaxed without one, which can move the bonds that set it.", "The undoped values hang on the overlap, and the coefficient above all on the assumption that electrons and holes have the same relaxation time. At 600 and 900 K the two sets disagree even in its sign, so the bands alone don't settle it.", "The values without an axis are for grains of all orientations side by side. It can conduct under 5% as well along c as it does at best, so the coefficient there is of little use, and a few carriers of the other sign can set it.", "The highest power factor is sought among the dopings of 10¹⁷ to 10²¹ per cm³ that give the coefficient the carriers' own sign, and leave the Fermi level within 0.5 eV of the overlap. At 900 K it is still rising at one of those limits. At 300, 600 and 900 K its coefficient is under 100 μV/K in size, so the carriers' own conduction of heat would leave a poor thermoelectric.", "The remaining notes are on the crystal's structure and ground state.", "The ground state's bands, in r²SCAN+rVV10, touch or overlap only slightly, and that functional can close a real gap."]}, "run_times": {"this_property": ["r²SCAN single point, 2 runs (8 atoms): 8 s (75 k-points) and 12 s (486 k-points) on 4 vCPUs (AMD EPYC).", "r²SCAN single point with band energies, 3 runs (8 atoms, 256 k-points): from 10 s (bands at 15 k-points) to 32 s (bands at 126 k-points) on 4 vCPUs (AMD EPYC), summing to 55 s.", "r²SCAN single point with band energies (8 atoms, 256 k-points, bands at 379 k-points): 11 s on 16 vCPUs (AMD EPYC).", "r²SCAN+SOC single point with band energies, 4 runs (8 atoms, 294 k-points): from 8 s (bands at 30 k-points) to 76 s (bands at 233 k-points) on 16 vCPUs, summing to 2.8 min.", "BoltzTraP2, band interpolation and Boltzmann transport (8 atoms, 6 bands, 587 irreducible k-points): 17 s on 4 vCPUs (AMD EPYC).", "BoltzTraP2, band interpolation and search for valleys (8 atoms, 6 bands, 587 irreducible k-points): 13 s on 4 vCPUs (AMD EPYC).", "Together these used 55 vCPU-minutes."]}}